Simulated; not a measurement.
{"material": "amorphous SiO₂/largely crystalline HfO₂ with an oxide layer of 75% Tl and 25% Sc", "family": "dipole layers between amorphous silica and largely crystalline hafnia", "design": {"dopant": "Sc", "codopant": "Tl", "share": 75}, "added_cations_1e14_per_cm2": {"Sc": 1.81, "Tl": 5.44}, "method": "Learned potentials made this structure. NEP89 quenched the two films, and PET-MAD relaxed them, and then, with every mass set to 25 u, melted the middle of the stack at 5000 K, held it at 3200 K for 4.5 ps, cooled it to 1400 K in 9 ps and then to 100 K, and relaxed it. r²SCAN at 500 eV (PAW, Γ point, dipole correction) then relaxed it for up to 12 steps, towards 0.12 eV/Å. Atoms tagged 0 stayed where the potentials put them, and those tagged 2 moved as one body. The undoped stacks' and crystalline oxides' values were calculated beforehand in the DFT code, with the same PAW files. A threshold shift is the vacuum step of a blank, which is the same stack with a layer of HfO₂, less this stack's.", "check_against_measurements": "This method missed its check: for six elements, differences between mean shifts were 0.32 V off, where 0.25 was allowed and predicting no change gives 0.44. That supports a large change's direction, and not its size. The other quantities are unchecked. Measured with Sc alone, in other stacks: −0.05 V for a whole film of its oxide, with fixed charge taken out (Adachi et al., ECS Transactions 11(4), 157, 2007). No measured shift was compared for Tl.", "limits": "There is no silicon channel, gate metal or fixed charge, and the layer was put at the interface by hand. The potentials have no explicit long-range electrostatics. PET-MAD's energies favour large dipoles more than r²SCAN's do, so it probably exaggerates differences between layers. The slab's free faces can set its gap. The melt's height is fixed by an assumed volume for each oxide, which the added thickness mostly repeats.", "note": "This is one small glass. Its step scatters from glass to glass by 0.6 to 1.2 V, depending on the layer, so only the mean of many is a prediction. A state's shares are as the DFT code divides it among the atoms, and another division would give other shares.", "zero_of_the_shifts": "The blank only adds HfO₂ to HfO₂, which should shift nothing, yet its vacuum step lies 0.26 ± 0.05 V from that of the stack with no layer, for an unknown cause. So the zero of these shifts is unsure by about that much, and those from the blank were mostly more negative than the measured ones.", "threshold_shift_of_all_cells_V": {"mean": -1.043, "standard_error": 0.072, "cells": 125, "mean_from_the_stack_with_no_layer": -0.776}, "r2SCAN": {"vacuum_step_hafnia_less_silica_eV": -0.665, "slab_gap_eV": 3.579, "highest_filled_state_shares": {"Si": 0.02, "O": 0.59, "Hf": 0.01, "Sc": 0.01, "Tl": 0.37}, "lowest_empty_state_shares": {"Si": 0.02, "O": 0.36, "Hf": 0.03, "Sc": 0.1, "Tl": 0.48}, "threshold_shift_V": -1.356, "largest_force_left_eV_per_angstrom": 0.101, "dopants": {"Sc": {"effective_coordination_number": 3.37, "oxygen_bond_angstrom": 1.958, "share_of_its_oxygens_on_Si": 0.43, "share_of_its_oxygens_on_Hf": 0.57}, "Tl": {"effective_coordination_number": 3.47, "oxygen_bond_angstrom": 2.615, "share_of_its_oxygens_on_Si": 0.6, "share_of_its_oxygens_on_Hf": 0.45}}, "Si_O_Si_bridges": 44, "oxygens_on_one_Si": 8, "O_O_bonds": 0}, "structure_from_the_learned_potentials": {"cell_angstrom": [10.5, 10.5, 29.0], "elements": "Si O Si O Si O Si Si O O O Si O Si O O O Si O O O O Si O Si O O O O Si O O O O O O Si Si Si Si Si O O O O O Si O O O O O O O O O Si O O O Si Si O O O Si O Si O O Si Si O O Hf Hf O O Hf O Hf O O O O Hf Hf O Hf O Hf O O Hf O O O O O Hf O Hf O O O O Hf O O O O Hf O O Hf O O Hf Hf O O Hf O Hf Hf O Hf O O O Hf O O O Hf O O O O O O Hf Hf O Sc O Sc Tl Tl Tl O O O Tl O Tl O Tl", "tags": "01010000111111011111110110011001001011101000011110000010000101001101001012122112212112211222111221112121111122121111221112221212122122122212122211111111111111", "positions_angstrom": [[3.743, 9.258, 7.231], [4.564, 2.243, 11.067], [0.996, 9.025, 6.389], [5.536, 1.84, 13.451], [5.669, 6.847, 7.397], [3.729, 0.395, 7.444], [1.188, 6.043, 6.07], [9.689, 3.949, 5.838], [7.903, 6.273, 15.244], [4.046, 9.912, 18.203], [4.834, 4.72, 10.277], [8.762, 1.599, 9.269], [1.192, 7.769, 10.426], [1.646, 4.39, 10.773], [6.398, 7.084, 8.822], [7.144, 7.87, 12.905], [0.777, 2.505, 14.543], [4.193, 5.446, 11.619], [0.333, 4.799, 9.94], [8.141, 8.157, 10.448], [4.359, 4.269, 12.77], [1.213, 3.679, 12.158], [3.985, 4.706, 6.191], [9.226, 0.528, 10.442], [1.362, 2.338, 13.093], [5.349, 4.508, 5.266], [6.988, 3.467, 7.099], [8.643, 3.039, 9.88], [1.568, 7.634, 13.2], [10.188, 5.199, 8.504], [9.614, 4.097, 7.466], [10.338, 9.317, 12.038], [8.946, 6.193, 8.789], [3.477, 3.138, 6.43], [3.011, 1.967, 13.246], [4.702, 2.614, 8.511], [4.418, 2.637, 12.653], [5.523, 7.718, 13.273], [4.183, 3.276, 9.862], [4.295, 1.884, 7.127], [8.195, 7.269, 11.86], [2.595, 9.152, 6.082], [4.532, 5.652, 7.442], [8.241, 4.316, 5.133], [0.747, 9.041, 8.0], [2.561, 3.415, 9.831], [0.581, 7.853, 12.0], [5.381, 6.753, 14.545], [9.716, 6.898, 12.254], [8.18, 1.117, 6.095], [0.695, 7.567, 5.723], [9.844, 1.242, 8.104], [0.072, 10.287, 5.901], [0.232, 5.026, 5.252], [1.411, 10.293, 10.124], [2.716, 5.594, 5.666], [6.854, 4.629, 5.948], [5.634, 1.477, 6.314], [7.288, 1.22, 8.506], [2.618, 5.607, 11.245], [9.772, 1.103, 6.453], [6.39, 6.431, 15.792], [5.046, 8.304, 6.894], [3.22, 8.6, 8.624], [7.561, 5.936, 11.057], [7.738, 6.774, 9.63], [6.85, 6.189, 6.458], [1.679, 8.878, 9.322], [0.929, 5.877, 7.681], [10.278, 2.436, 5.654], [0.149, 0.115, 11.136], [7.044, 1.832, 7.01], [6.314, 7.717, 16.796], [3.028, 3.02, 21.854], [5.358, 1.224, 18.3], [1.779, 6.512, 23.44], [5.882, 4.766, 23.864], [4.278, 6.515, 18.316], [2.759, 10.023, 19.747], [0.633, 4.762, 23.867], [1.78, 3.014, 23.44], [1.606, 1.27, 20.097], [8.277, 3.013, 21.855], [6.539, 2.91, 18.158], [9.42, 4.788, 20.158], [9.691, 8.262, 22.336], [7.029, 3.014, 23.441], [6.88, 1.245, 19.94], [2.772, 2.991, 19.743], [0.635, 8.262, 23.861], [4.442, 8.266, 22.336], [5.556, 10.016, 22.051], [4.181, 4.684, 20.181], [5.287, 4.576, 18.341], [0.074, 8.228, 16.332], [0.635, 1.264, 23.863], [8.276, 6.517, 21.854], [9.205, 6.559, 18.07], [9.312, 10.116, 18.21], [5.318, 8.356, 18.46], [3.076, 4.767, 23.813], [8.162, 6.531, 19.786], [0.305, 6.51, 22.051], [5.175, 0.924, 16.261], [1.285, 6.503, 18.246], [1.677, 4.731, 19.944], [7.969, 10.024, 19.719], [9.448, 8.272, 20.142], [0.307, 3.014, 22.05], [3.026, 10.013, 21.853], [9.387, 1.248, 20.238], [9.692, 4.762, 22.337], [1.32, 2.938, 18.181], [9.324, 2.917, 18.256], [0.168, 1.267, 18.68], [1.321, 10.118, 18.185], [8.326, 1.268, 23.812], [1.778, 10.012, 23.438], [0.231, 8.357, 18.402], [1.68, 8.286, 19.907], [4.16, 1.256, 20.107], [9.692, 1.265, 22.337], [5.884, 1.264, 23.866], [7.028, 6.515, 23.439], [7.923, 2.997, 19.679], [3.077, 8.264, 23.811], [2.777, 6.507, 19.723], [3.076, 1.266, 23.806], [6.596, 10.041, 18.167], [8.323, 4.765, 23.809], [4.442, 4.765, 22.337], [0.015, 4.789, 16.411], [8.327, 8.265, 23.813], [8.276, 10.016, 21.855], [0.204, 4.694, 18.474], [5.556, 3.015, 22.052], [3.027, 6.515, 21.854], [5.885, 8.267, 23.863], [5.866, 5.108, 16.523], [0.303, 10.013, 22.051], [6.904, 4.961, 19.558], [4.444, 1.264, 22.335], [7.03, 10.014, 23.442], [5.556, 6.516, 22.049], [4.616, 0.461, 14.548], [4.828, 6.871, 12.028], [9.654, 6.503, 16.064], [7.841, 9.803, 16.005], [2.378, 4.06, 15.729], [1.8, 9.211, 14.922], [4.009, 2.994, 18.125], [0.636, 1.226, 12.181], [4.172, 8.287, 20.23], [8.485, 3.613, 12.061], [4.991, 9.211, 13.533], [6.032, 10.201, 10.651], [6.893, 8.11, 19.745], [8.936, 2.991, 15.541]]}, "structure_after_r2SCAN": {"cell_angstrom": [10.5, 10.5, 29.0], "elements": "Si O Si O Si O Si Si O O O Si O Si O O O Si O O O O Si O Si O O O O Si O O O O O O Si Si Si Si Si O O O O O Si O O O O O O O O O Si O O O Si Si O O O Si O Si O O Si Si O O Hf Hf O O Hf O Hf O O O O Hf Hf O Hf O Hf O O Hf O O O O O Hf O Hf O O O O Hf O O O O Hf O O Hf O O Hf Hf O O Hf O Hf Hf O Hf O O O Hf O O O Hf O O O O O O Hf Hf O Sc O Sc Tl Tl Tl O O O Tl O Tl O Tl", "tags": "01010000111111011111110110011001001011101000011110000010000101001101001012122112212112211222111221112121111122121111221112221212122122122212122211111111111111", "positions_angstrom": [[3.743, 9.258, 7.231], [4.675, 2.254, 11.053], [0.996, 9.025, 6.389], [5.548, 1.808, 13.453], [5.669, 6.847, 7.397], [3.729, 0.395, 7.444], [1.188, 6.043, 6.07], [9.689, 3.949, 5.838], [8.104, 6.012, 15.114], [4.284, 9.631, 18.118], [4.893, 4.73, 10.248], [8.755, 1.584, 9.266], [1.21, 7.799, 10.419], [1.696, 4.444, 10.78], [6.398, 7.084, 8.822], [7.252, 7.881, 12.914], [0.814, 2.393, 14.477], [4.26, 5.455, 11.593], [0.369, 4.807, 9.931], [8.194, 8.163, 10.438], [4.411, 4.265, 12.735], [1.263, 3.797, 12.2], [3.985, 4.706, 6.191], [9.224, 0.482, 10.41], [1.392, 2.374, 13.019], [5.349, 4.508, 5.266], [6.988, 3.467, 7.099], [8.663, 3.018, 9.894], [1.689, 7.68, 13.163], [10.188, 5.199, 8.504], [9.614, 4.097, 7.466], [10.445, 9.395, 12.057], [8.946, 6.193, 8.789], [3.477, 3.138, 6.43], [3.024, 1.98, 13.127], [4.702, 2.614, 8.511], [4.46, 2.63, 12.635], [5.643, 7.649, 13.277], [4.231, 3.283, 9.87], [4.295, 1.884, 7.127], [8.284, 7.278, 11.85], [2.595, 9.152, 6.082], [4.532, 5.652, 7.442], [8.241, 4.316, 5.133], [0.747, 9.041, 8.0], [2.607, 3.421, 9.885], [0.66, 7.914, 12.008], [5.559, 6.615, 14.497], [9.803, 6.962, 12.254], [8.18, 1.117, 6.095], [0.695, 7.567, 5.723], [9.844, 1.242, 8.104], [0.072, 10.287, 5.901], [0.232, 5.026, 5.252], [1.443, 10.318, 10.078], [2.716, 5.594, 5.666], [6.854, 4.629, 5.948], [5.634, 1.477, 6.314], [7.288, 1.22, 8.506], [2.693, 5.662, 11.2], [9.772, 1.103, 6.453], [6.604, 6.185, 15.694], [5.046, 8.304, 6.894], [3.22, 8.6, 8.624], [7.627, 5.951, 11.065], [7.745, 6.791, 9.633], [6.85, 6.189, 6.458], [1.698, 8.889, 9.312], [0.929, 5.877, 7.681], [10.278, 2.436, 5.654], [0.183, 0.155, 11.081], [7.044, 1.832, 7.01], [6.585, 7.439, 16.736], [3.244, 2.724, 21.765], [5.602, 0.95, 18.266], [1.995, 6.216, 23.352], [6.099, 4.47, 23.776], [4.517, 6.231, 18.223], [2.986, 9.73, 19.657], [0.849, 4.466, 23.778], [1.996, 2.718, 23.352], [1.829, 0.986, 20.005], [8.494, 2.717, 21.766], [6.786, 2.633, 18.066], [9.637, 4.507, 20.064], [9.907, 7.966, 22.248], [7.246, 2.718, 23.352], [7.106, 0.969, 19.857], [3.002, 2.708, 19.653], [0.851, 7.966, 23.772], [4.658, 7.97, 22.247], [5.773, 9.72, 21.962], [4.406, 4.396, 20.075], [5.523, 4.297, 18.23], [0.343, 7.95, 16.252], [0.851, 0.968, 23.775], [8.493, 6.221, 21.765], [9.436, 6.316, 17.982], [9.545, 9.819, 18.124], [5.551, 8.072, 18.385], [3.292, 4.471, 23.724], [8.382, 6.252, 19.706], [0.521, 6.214, 21.962], [5.446, 0.672, 16.202], [1.534, 6.203, 18.158], [1.893, 4.436, 19.86], [8.207, 9.738, 19.636], [9.674, 7.979, 20.061], [0.524, 2.718, 21.961], [3.242, 9.717, 21.764], [9.609, 0.958, 20.14], [9.908, 4.466, 22.249], [1.554, 2.657, 18.078], [9.552, 2.632, 18.168], [0.405, 0.977, 18.596], [1.558, 9.827, 18.102], [8.543, 0.972, 23.723], [1.994, 9.716, 23.349], [0.459, 8.062, 18.335], [1.901, 7.991, 19.82], [4.382, 0.967, 20.026], [9.908, 0.969, 22.248], [6.1, 0.968, 23.777], [7.244, 6.219, 23.351], [8.153, 2.722, 19.595], [3.293, 7.968, 23.722], [3.015, 6.212, 19.63], [3.292, 0.97, 23.717], [6.827, 9.761, 18.101], [8.54, 4.469, 23.72], [4.658, 4.469, 22.248], [0.19, 4.541, 16.349], [8.543, 7.969, 23.724], [8.492, 9.72, 21.766], [0.427, 4.411, 18.401], [5.772, 2.719, 21.963], [3.243, 6.219, 21.765], [6.101, 7.971, 23.774], [6.079, 4.841, 16.396], [0.519, 9.717, 21.962], [7.131, 4.692, 19.442], [4.66, 0.968, 22.246], [7.246, 9.718, 23.353], [5.772, 6.22, 21.96], [4.693, 0.366, 14.554], [4.936, 6.858, 12.01], [9.854, 6.257, 15.976], [7.988, 9.582, 15.915], [2.515, 3.818, 15.729], [1.962, 9.088, 15.008], [4.25, 2.708, 18.04], [0.64, 1.383, 11.992], [4.389, 7.996, 20.134], [8.607, 3.647, 12.085], [5.091, 9.137, 13.553], [6.313, 10.377, 11.093], [7.117, 7.822, 19.663], [8.959, 2.826, 15.557]]}, "run_times": ["melt and quench of 2 cells with the learned potential PET-MAD, 64 runs (158 atoms): 2,250 to 5,019 s each on 4 vCPUs (AMD EPYC, Intel Xeon).", "r²SCAN relaxation, 125 runs (158 atoms): 89 to 966 s each on 16 vCPUs (AMD EPYC, Intel Xeon).", "HSE06 single point, 4 runs (158 atoms): 521 to 695 s each on 16 vCPUs (AMD EPYC, Intel Xeon)."]}